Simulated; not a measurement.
{"material": "amorphous Al₃₈Si₃₆B₂₆ oxide", "family": "silicate glasses and oxynitrides", "design": {"base": "B", "second": "Si", "second_percent": 36, "third": "Al", "third_percent": 38, "fourth": null, "fourth_percent": 0, "nitrogen": 0}, "nominal_atomic_percent": {"Al": 14.18, "B": 9.7, "O": 62.69, "Si": 13.43}, "method": "One cell of this glass, which learned potentials quenched from the melt and DFT then relaxed. One cell's values scatter about the glass's. Springs kept the hot anions from pairing. So fast a quench leaves more disorder than a real glass has, and the composition may really crystallise or unmix. VASP then calculated the cells in r²SCAN+rVV10 at one k-point, without spin. A cell counts as relaxed if no force is over 0.15 eV/Å. A learned potential proposes how the ions follow a strain or a field, and directions in which it slides are pinned. That can leave one cell's modulus a fifth too high. The moduli are Voigt's averages, an upper bound. Neighbours are counted within 1.32 times the cation's usual distance to its three nearest anions, and their means are over the cations. The mean bond length averages each kind of bond's median. The formation energy is from the elements' crystals and molecules, whose runs had their own cutoff and k-meshes, with no correction. The electrons' responses are plain r²SCAN's. The spectrum is of independent electrons on a finer mesh, with the empty bands raised by HSE06's shift. Tauc's line is fitted where α is 30,000 to 200,000 per cm, and no gap is given where it ends well below the cells' lowest transitions. The index is at 633 nm, from ε∞ in a finite field, with that spectrum's dispersion.", "check_against_measurements": {"summary": "Against measurements on dense films and bulk glasses of oxides and oxynitrides, this method's mean error, and its root-mean-square error in a change, were: density 1% low and 5% (45 cases); Young's modulus 18% low and 21% (29 cases); index 1% high and 3% (34 cases); dielectric constant κ 3% low and 37% (76 cases); Tauc gap 13% low and 23% (31 cases, and 1 with no value). Over amorphous materials of all sorts, they were 1% high and 2% for 50 bond lengths, and 1% high and 13% for 53 coordination numbers. No formation energy or thermal conductivity was compared.", "properties": {"density": {"bar": "met", "least_change_taken_as_resolved": "12%"}, "Young's modulus": {"bar": "missed, with an error in a change of 21% (23% among films), against a bar of 11% and 64% for predicting no change", "least_change_taken_as_resolved": "26%"}, "refractive index": {"bar": "missed, with an error in a change of 4.1% among films, against a bar of 3.5% and 19% for predicting no change", "least_change_taken_as_resolved": "7%"}, "dielectric constant κ": {"bar": "missed, with an error in a change of 37% (45% among films), against a bar of 15% and 90% for predicting no change", "least_change_taken_as_resolved": "57%"}, "Tauc gap": {"bar": "missed, with an error in a change of 23%, against a bar of 9% and 39% for predicting no change", "least_change_taken_as_resolved": "26%"}, "mean bond length": {"bar": "missed, with an error in a change of 2.7% among films, against a bar of 2% and 22% for predicting no change", "least_change_taken_as_resolved": "4%"}, "mean coordination number": {"bar": "missed, with an error in a change of 13% (15% among films), against a bar of 10% and 69% for predicting no change", "least_change_taken_as_resolved": "17%"}}}, "atoms_in_the_cell": {"Al": 14, "B": 10, "O": 62, "Si": 13}, "density_g_per_cm3": 2.475, "youngs_modulus_gpa": 76.736, "mean_coordination": 3.838, "mean_bond_length_angstrom": 1.631, "formation_energy_ev_per_atom": -2.889, "static_dielectric_constant": 5.669, "refractive_index": 1.551, "tauc_gap_ev": 6.522, "bulk_modulus_gpa": 41.839, "shear_modulus_gpa": 32.125, "electronic_dielectric_constant": 2.376, "hse06_gap_between_levels_at_gamma_ev": 5.9, "failures": [], "structure_from_the_learned_potential": {"cubic_cell_side_angstrom": 10.742, "positions_angstrom": {"Al": [[3.765, 4.107, 10.528], [8.916, 2.361, 1.479], [1.046, 9.148, 4.233], [0.715, 8.806, 1.531], [6.843, 7.387, 3.37], [5.867, 9.847, 3.112], [9.082, 10.705, 0.285], [6.494, 6.101, 9.003], [8.689, 8.785, 5.804], [0.222, 5.663, 1.133], [3.445, 7.98, 2.974], [7.725, 1.046, 5.14], [10.155, 9.004, 9.274], [8.863, 9.905, 3.055]], "B": [[1.367, 4.877, 7.07], [10.243, 3.573, 8.057], [8.017, 4.498, 7.745], [3.756, 4.084, 7.577], [9.529, 5.348, 3.456], [2.586, 1.453, 10.575], [4.733, 4.617, 5.224], [5.776, 3.359, 8.749], [3.713, 0.493, 1.553], [0.665, 8.639, 6.827]], "O": [[2.726, 5.47, 10.398], [9.271, 7.63, 9.903], [3.663, 7.965, 10.528], [2.172, 9.111, 2.464], [2.422, 4.194, 7.633], [6.228, 2.117, 8.962], [3.677, 1.484, 4.633], [1.911, 9.098, 6.415], [9.745, 6.094, 2.339], [7.373, 9.044, 2.621], [7.698, 7.742, 4.865], [5.892, 4.383, 4.579], [10.42, 9.055, 2.983], [1.271, 4.536, 1.914], [6.273, 8.027, 9.244], [7.688, 1.198, 6.856], [8.69, 10.362, 4.765], [8.615, 0.534, 1.903], [5.354, 4.406, 0.458], [1.573, 5.909, 6.205], [3.841, 7.305, 6.254], [10.169, 10.71, 8.768], [0.418, 8.269, 8.066], [2.762, 2.758, 10.696], [10.53, 4.636, 4.082], [10.287, 2.629, 2.417], [6.6, 4.379, 8.446], [7.806, 4.464, 6.389], [2.226, 7.559, 4.292], [7.719, 3.634, 1.382], [6.113, 0.304, 4.519], [8.26, 8.904, 7.539], [10.09, 5.174, 10.43], [7.859, 2.603, 4.427], [7.954, 9.903, 10.039], [7.437, 5.793, 10.555], [10.478, 9.587, 0.314], [8.258, 5.215, 3.957], [4.602, 4.206, 6.536], [8.245, 5.916, 8.29], [9.586, 1.64, 10.611], [4.216, 9.869, 5.74], [0.082, 4.615, 7.379], [1.428, 0.906, 10.1], [1.182, 7.213, 0.783], [10.547, 8.646, 5.717], [3.71, 5.315, 4.626], [3.914, 8.926, 8.218], [4.786, 10.652, 2.112], [4.386, 3.64, 8.777], [6.139, 10.338, 8.254], [3.507, 6.615, 1.956], [0.265, 2.525, 8.438], [1.39, 0.111, 4.405], [5.108, 1.416, 6.741], [1.62, 2.773, 3.983], [2.701, 1.097, 2.272], [4.77, 6.301, 8.751], [6.567, 6.09, 2.218], [8.914, 3.586, 8.309], [5.128, 8.27, 3.495], [3.583, 0.552, 0.199]], "Si": [[4.549, 7.83, 9.198], [6.745, 4.915, 1.138], [7.499, 4.112, 4.866], [2.807, 6.447, 5.341], [0.604, 3.635, 3.067], [2.812, 6.772, 0.544], [8.953, 6.097, 9.825], [6.366, 1.085, 7.723], [7.259, 9.297, 8.746], [3.481, 8.818, 6.688], [2.271, 1.306, 3.816], [4.734, 0.611, 5.407], [0.016, 1.298, 9.436]]}}, "structure_relaxed_by_dft": {"cubic_cell_side_angstrom": 10.733, "positions_angstrom": {"Al": [[3.757, 4.102, 10.515], [8.909, 2.355, 1.481], [1.054, 9.14, 4.254], [0.726, 8.799, 1.548], [6.843, 7.378, 3.367], [5.867, 9.832, 3.127], [9.079, 10.693, 0.277], [6.479, 6.106, 8.983], [8.68, 8.762, 5.811], [0.222, 5.668, 1.119], [3.456, 7.973, 2.971], [7.737, 1.038, 5.153], [10.201, 8.98, 9.294], [8.865, 9.89, 3.059]], "B": [[1.36, 4.877, 7.068], [10.22, 3.566, 8.035], [8.001, 4.502, 7.729], [3.746, 4.069, 7.568], [9.527, 5.362, 3.45], [2.588, 1.435, 10.566], [4.725, 4.598, 5.21], [5.772, 3.363, 8.748], [3.697, 0.469, 1.564], [0.671, 8.615, 6.824]], "O": [[2.718, 5.468, 10.377], [9.233, 7.655, 9.889], [3.66, 7.964, 10.522], [2.19, 9.108, 2.459], [2.41, 4.182, 7.625], [6.224, 2.12, 8.965], [3.681, 1.491, 4.621], [1.913, 9.074, 6.388], [9.74, 6.107, 2.325], [7.373, 9.033, 2.624], [7.696, 7.717, 4.865], [5.884, 4.363, 4.563], [10.424, 9.043, 2.997], [1.271, 4.544, 1.903], [6.264, 8.019, 9.231], [7.691, 1.188, 6.867], [8.688, 10.336, 4.769], [8.629, 0.53, 1.909], [5.348, 4.411, 0.439], [1.584, 5.923, 6.218], [3.86, 7.305, 6.226], [10.128, 10.683, 8.793], [0.452, 8.251, 8.075], [2.781, 2.74, 10.702], [10.544, 4.669, 4.083], [10.266, 2.656, 2.428], [6.586, 4.385, 8.424], [7.794, 4.474, 6.372], [2.224, 7.549, 4.28], [7.711, 3.625, 1.371], [6.124, 0.307, 4.52], [8.238, 8.903, 7.53], [10.089, 5.196, 10.399], [7.86, 2.589, 4.429], [7.899, 9.923, 10.061], [7.426, 5.792, 10.538], [10.479, 9.571, 0.327], [8.255, 5.198, 3.939], [4.587, 4.182, 6.519], [8.237, 5.925, 8.276], [9.588, 1.646, 10.611], [4.22, 9.873, 5.727], [0.07, 4.614, 7.368], [1.426, 0.9, 10.076], [1.183, 7.214, 0.781], [10.532, 8.629, 5.725], [3.699, 5.302, 4.612], [3.892, 8.924, 8.207], [4.763, 10.619, 2.144], [4.378, 3.642, 8.772], [6.117, 10.326, 8.246], [3.501, 6.605, 1.955], [0.244, 2.503, 8.403], [1.389, 0.116, 4.414], [5.111, 1.432, 6.736], [1.619, 2.782, 3.986], [2.682, 1.092, 2.271], [4.753, 6.303, 8.726], [6.57, 6.092, 2.208], [8.891, 3.582, 8.297], [5.134, 8.248, 3.503], [3.572, 0.517, 0.207]], "Si": [[4.543, 7.834, 9.187], [6.739, 4.912, 1.131], [7.492, 4.103, 4.853], [2.81, 6.441, 5.331], [0.61, 3.649, 3.07], [2.811, 6.767, 0.542], [8.936, 6.114, 9.81], [6.36, 1.084, 7.728], [7.251, 9.298, 8.749], [3.489, 8.815, 6.669], [2.267, 1.312, 3.818], [4.74, 0.626, 5.4], [0.01, 1.295, 9.425]]}}, "run_times": ["melt and quench on the learned potential PET-MAD-S 1.6 (with VASP's single points, to correct its pressure), 6 runs (99 to 102 atoms): 6,320 to 8,778 s each on 4 vCPUs (AMD EPYC).", "r²SCAN+rVV10 relaxation in VASP, 6 runs (99 to 102 atoms): 193 to 539 s each on 16 vCPUs (AMD EPYC, Intel Xeon).", "r²SCAN response to a field in VASP, 4 runs (99 to 102 atoms): 537 to 1,494 s each on 16 vCPUs (AMD EPYC, Intel Xeon).", "r²SCAN response to a field in VASP (again, by damped steps, as the Born charges had missed their sum rule), 3 runs (99 to 102 atoms): 975 to 2,071 s each on 16 vCPUs (AMD EPYC, Intel Xeon).", "r²SCAN+rVV10 force constants in VASP, 4 runs (99 to 102 atoms): 438 to 824 s each on 16 vCPUs (AMD EPYC, Intel Xeon).", "r²SCAN+rVV10 elastic constants in VASP, 6 runs (99 to 102 atoms): 643 to 1,176 s each on 16 vCPUs (AMD EPYC, Intel Xeon).", "HSE06 levels in VASP, 4 runs (99 to 102 atoms): 75 to 184 s each on 16 vCPUs (AMD EPYC, Intel Xeon).", "r²SCAN optical spectrum in VASP, 4 runs (99 to 102 atoms): 469 to 759 s each on 16 vCPUs (AMD EPYC)."]}